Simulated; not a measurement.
{"formula": "C13H11AgClN3", "space_group": "P-1", "property": "refractive index and optical absorption", "method": {"name": "r²SCAN+rVV10 by independent particles, moved to HSE06's gap, without excitons, local fields, phonons or spin–orbit coupling", "program": "dft", "known_error": "In our tests on three crystals of molecules or rare-gas atoms the refractive index was 6 to 9% too high, partly because their relaxed cells are denser than the measured ones."}, "notes": ["Local fields, which are strong in a molecule or a molecular ion, would lower the index most along its bonds, and can halve the birefringence.", "The onsets rest on HSE06's gap, which is too narrow in such crystals, and leave out excitons, which lower a real edge and so take back much of that error, or reverse it. In our two tests, that gap lay 0.3 and 0.4 eV above the measured edge of absorption.", "Coordinates of k are in the reciprocal axes of the conventional cell.", "The remaining notes are on the crystal's structure and ground state.", "r²SCAN+rVV10 puts Cu's and Ag's filled d levels too high, so such a compound's gap is typically 0.6 to 1.1 eV too narrow, and can close."], "caution": "The crystal's structure or ground state is in some doubt; see the notes after the results.", "structure": {"cell": {"a": 7.319, "b": 8.739, "c": 9.908, "alpha": 80.03, "beta": 72.56, "gamma": 86.67}, "sites": [["Ag", "2i", 0.1154, 0.1346, 0.099], ["C", "2i", 0.0057, 0.7478, 0.4772], ["C", "2i", 0.0985, 0.2063, 0.2911], ["C", "2i", 0.1412, 0.7612, 0.3398], ["C", "2i", 0.1733, 0.3163, 0.4627], ["C", "2i", 0.2173, 0.8899, 0.5588], ["C", "2i", 0.2385, 0.6157, 0.9737], ["C", "2i", 0.2872, 0.3937, 0.5319], ["C", "2i", 0.3076, 0.8382, 0.3145], ["C", "2i", 0.3354, 0.7539, 0.9533], ["C", "2i", 0.3449, 0.9031, 0.4263], ["C", "2i", 0.3241, 0.5038, 0.8905], ["C", "2i", 0.4151, 0.323, 0.2219], ["C", "2i", 0.4981, 0.4657, 0.2098], ["N", "2i", 0.0471, 0.8134, 0.5848], ["N", "2i", 0.2319, 0.2853, 0.3229], ["N", "2i", 0.5059, 0.7853, 0.8568], ["H", "2i", 0.1066, 0.7126, 0.2573], ["H", "2i", 0.0996, 0.5969, 0.0533], ["H", "2i", 0.231, 0.3603, 0.6478], ["H", "2i", 0.2722, 0.8453, 0.0146], ["H", "2i", 0.2326, 0.9371, 0.6491], ["H", "2i", 0.2825, 0.5204, 0.5054], ["H", "2i", 0.2566, 0.3926, 0.9036], ["H", "2i", 0.4251, 0.5519, 0.2735], ["H", "2i", 0.4145, 0.8529, 0.2104], ["H", "2i", 0.4371, 0.3569, 0.5006], ["H", "2i", 0.4776, 0.9643, 0.4034], ["Cl", "2i", 0.1717, 0.1176, 0.8517]], "relaxed_in": "r²SCAN+rVV10", "starting_structure": "a measured one from the Crystallography Open Database"}, "values": {"refractive_index_at_long_wavelengths": 1.89, "electronic_permittivity": 3.58, "refractive_index_at_589_nm": 1.97, "refractive_index_at_589_nm_by_polarisation": {"at 49° from b": 1.67, "at 33° from c": 2.02, "at 38° from a": 2.19}, "birefringence_at_long_wavelengths": 0.446, "birefringence_at_589_nm": 0.524, "abbe_number": 13, "onset_of_direct_absorption_at_1_per_μm_eV": 3.22, "onset_above_band_gap_eV": 0.06, "onset_of_direct_absorption_at_10_per_μm_eV": 3.24, "direct_absorption_at_589_nm_per_μm": 0, "efficiency_of_an_ideal_solar_cell_0.5_μm_thick_by_direct_absorption_percent": 2.6}, "ground_state": {"method": "r²SCAN+rVV10", "program": "dft", "energy_above_hull_meV_per_atom": 255, "magnetic_order": "none"}, "notes_on_the_results": {"notes": ["Every transition is moved up by 0.73 eV, which makes the least direct gap 3.22 eV, as in HSE06. The band gap in HSE06 is 3.16 eV, and without phonons nothing is absorbed between the two.", "The transition across r²SCAN+rVV10's least direct gap, at the zone-boundary point k = (0.5, 0, 0.5), is weak: its Kane energy 2|p|²/m is 0.35 eV, as a mean over polarisations. The first transition at that point whose mean Kane energy is 1 eV or more lies 1.49 eV higher. But absorption is strong just above that gap, so the transition across the least direct gap doesn't describe the edge.", "Some polarisation reaches 1 per μm at 3.22 eV, and at 3.52 eV all of them do, a spread of 0.30 eV. The first polarisation lies at 41° from b and the last at 42° from b, 77° apart.", "Up to 10 eV, the mean ε₂, smoothed by 0.1 eV, has peaks of 1.4 at 3.7 eV, 4.8 at 4.9 eV, 3.0 at 6.6 eV and 2.2 at 8.9 eV.", "Sunlight (AM1.5G) offers 1.2 mA/cm² above the band gap of 3.16 eV, of which a film 500 nm thick on a mirror, with no reflection at its front, absorbs 1.0 by direct transitions. With only the radiative loss of a perfect absorber with that gap, a film's efficiency would be 2.6%.", "The remaining notes are on the crystal's structure and ground state.", "The crystal's relaxation moved far from the starting structure.", "Its volume ends 6% smaller than in the measured structure from which it began. The calculation leaves out thermal and zero-point expansion."]}, "run_times": {"this_property": ["HSE06 single point with band energies (58 atoms, 18 k-points, bands at 6 k-points): 28 s on 32 vCPUs (AMD EPYC).", "r²SCAN+rVV10 single point with independent-particle optics (58 atoms, 36 k-points, 247 bands, k·p interpolation between the k-points): 31 s on 16 vCPUs (AMD EPYC).", "r²SCAN+rVV10 single point with independent-particle optics (58 atoms, 36 k-points, 1 k-point for the optics, 76 empty bands): 40 s on 16 vCPUs (Intel Xeon).", "Together these used 34 vCPU-minutes."]}}